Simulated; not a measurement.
{"formula": "TlMnCr2O8", "space_group": "C2/m", "property": "relaxed structure and formation energy", "method": {"name": "r²SCAN+U (U = 1.7 eV on Mn and 1 eV on Cr)", "program": "our DFT code", "known_error": "On oxides and halides with a U in our tests, it missed measured formation enthalpies by 0.03 eV per atom and volumes by 1% on average. Its competing phases and elements may have used any of our builds. Put on one zero, their energies agreed within 0.13 meV per atom in nine of ten, but about one magnetic run in fifty ended in another state."}, "notes": ["A learned potential took the relaxation's first steps, and DFT finished it. No distortion of lower symmetry was looked for, except any that an order of spins or orbitals brings, so the crystal may be unstable against one.", "The values with spin–orbit coupling rest on a further run, with no atom moved and the spins started along c. All the others leave it out. In our tests on six compounds, our DFT code and VASP differed by 0.01 eV per atom on average in the coupling's effect on the formation energy.", "The hull is built from a list of measured and predicted phases of these elements, in the same method. Most of those were relaxed by a learned potential and then loosely by DFT, which in a few left the potential's cell as it was.", "The energies of the metals with a U, and of O₂, F₂ and Cl₂, each have a shift that is fitted to measured formation enthalpies.", "A label such as O1 counts that element's sites, in the structure's order.", "The formation energy is relative to hcp Tl, Mn's fitted energy, Cr's fitted energy and O₂'s fitted energy.", "Our list of phases has no other structure of this formula, so none was compared.", "Its gap is called direct or indirect in the zone of the magnetic cell, which is twice as large as the crystal's primitive cell and folds its bands.", "In our tests on oxides, the gap in r²SCAN with a U missed measured ones by 0.5 eV on average, and was about as often too wide as too narrow.", "r²SCAN+U can choose the wrong magnetic order, or give one to a crystal that really has none."], "caution": "Some of these results are doubtful; see the notes after them.", "values": {"formation_energy_eV_per_atom": -1.682, "energy_above_hull_meV_per_atom": 23, "band_gap_eV": 1.35, "gap_is_direct": false, "least_direct_gap_eV": 1.49, "density_g_per_cm3": 4.34, "volume_Å3_per_atom": 15.65, "magnetic_order": "antiferromagnetic", "kind_of_order_is_decided_in_this_method": true, "net_moment_μB_per_formula_unit": 0.0, "formation_energy_with_spin_orbit_eV_per_atom": -1.665, "band_gap_with_spin_orbit_eV": 1.35, "dimensions_of_bonding": 3, "is_polar": false, "nearest_neighbours_Å": {"Cr–O": 1.6, "Mn–O": 1.92, "Tl–O": 2.85}, "neighbours": {"Tl": "10 O (4 at 2.85, 2 at 3.03 and 4 at 3.24 Å)", "Mn": "6 O (4 at 1.92 and 2 at 2.15 Å) [MnO₆ octahedron, uneven bonds]", "Cr": "4 O (1 at 1.60, 1 at 1.61 and 2 at 1.69 Å) [CrO₄ tetrahedron]", "O1": "1 Cr at 1.61 Å and 1 Mn at 2.15 Å (Cr–O–Mn 149°)", "O2": "1 Cr at 1.60 Å and 3 Tl (1 at 3.03 and 2 at 3.24 Å)", "O3": "1 Cr at 1.69 Å, 1 Mn at 1.92 Å (Cr–O–Mn 136°) and 1 Tl at 2.85 Å"}, "shortest_distances_of_other_pairs_Å": {"Mn–Cr": 3.34, "Tl–Cr": 3.71, "Cr–Cr": 3.88, "Tl–Mn": 3.88}, "lowest_mixture_of_other_formulas": [{"formula": "TlCr3O8", "space_group": "C2/m", "share_of_atoms": 0.667, "formation_energy_eV_per_atom": -1.77, "structure_is_from": "the Materials Project"}, {"formula": "MnO2", "space_group": "P4_2/mnm", "share_of_atoms": 0.167, "formation_energy_eV_per_atom": -1.836, "structure_is_from": "the Materials Project"}, {"formula": "Tl2Mn2O7", "space_group": "Fd-3m", "share_of_atoms": 0.153, "formation_energy_eV_per_atom": -1.427, "structure_is_from": "the Materials Project"}, {"formula": "O2", "share_of_atoms": 0.014}], "energy_above_that_mixture_meV_per_atom": 23}, "structure": {"cell": {"a": 8.92, "b": 5.428, "c": 7.77, "beta": 93.17}, "sites": [["Tl", "2a", 0, 0, 0], ["Mn", "2c", 0, 0, 0.5], ["Cr", "4i", 0.3771, 0, 0.6987], ["O", "4i", 0.2381, 0, 0.558], ["O", "4i", 0.3212, 0, 0.891], ["O", "8j", 0.0178, 0.2453, 0.3251]], "relaxed_in": "r²SCAN+U (U = 1.7 eV on Mn and 1 eV on Cr)", "before_relaxation": {"source": "a calculated one from the Alexandria database", "space_group": "C2/m", "cell": {"a": 9.169, "b": 5.509, "c": 7.948, "beta": 92.25}, "sites": [["Tl", "2a", 0, 0, 0], ["Mn", "2c", 0, 0, 0.5], ["Cr", "4i", 0.3725, 0, 0.6995], ["O", "4i", 0.2335, 0, 0.5646], ["O", "4i", 0.3186, 0, 0.8922], ["O", "8j", 0.024, 0.2452, 0.3261]]}}, "notes_on_the_results": {"notes": ["Through its 10 O, Tl shares edges with 6 Tl, 2 Mn and 4 Cr, and corners with 2 Cr. Through its 6 O, Mn shares edges with 2 Tl, and corners with 6 Cr. Through its 4 O, Cr shares edges with 2 Tl, and corners with 1 Tl and 3 Mn.", "Occupations of the d shells' natural orbitals, out of 1 for each spin, with U = 1 eV on Cr and 1.7 eV on Mn: Mn, majority 0.99 × 3, 0.95, 0.44 and minority 0.24, 0.14, 0.09, 0.06 × 2; Cr, majority 0.46, 0.44 × 2, 0.43, 0.41 and minority 0.44 × 2, 0.43, 0.42, 0.40.", "The electrons with a U may settle in several states, and this is the lowest that a search found in this cell."]}, "run_times": {"relaxation_and_ground_state": ["The learned potential PET-OMat, first guess at the structure, which DFT may not use (12 atoms): 14 s on 4 vCPUs (AMD EPYC).", "Our DFT code, r²SCAN+U single point, 8 runs (spin-polarised): from 14 s (12 atoms, 64 k-points, light settings) to 38 s (12 atoms, 48 k-points) on 4 vCPUs (Intel Xeon), summing to 3.1 min.", "Our DFT code, r²SCAN+U single point, 4 runs (24 atoms, spin-polarised, light settings): from 6 s (16 k-points) to 17 s (36 k-points) on 16 vCPUs, summing to 43 s.", "Our DFT code, r²SCAN+U search for the lowest filling of the orbitals, 2 runs (spin-polarised, light settings): 20 s (24 atoms, 8 k-points) and 76 s (12 atoms, 18 k-points) on 4 vCPUs (Intel Xeon).", "Our DFT code, r²SCAN+U relaxation, 4 runs (spin-polarised): from 13 s (12 atoms, 196 k-points, 2 steps) to 32 s (24 atoms, 120 k-points, 3 steps) on 16 vCPUs, summing to 81 s.", "Our DFT code, r²SCAN+U single point with band energies, 3 runs (24 atoms, spin-polarised): from 11 s (18 k-points, bands at 13 k-points) to 46 s (120 k-points, bands at 106 k-points) on 16 vCPUs (AMD EPYC), summing to 87 s.", "Our DFT code, r²SCAN+U+SOC single point with band energies (24 atoms, 18 k-points, bands at 13 k-points): 24 s on 16 vCPUs (AMD EPYC).", "Together these used 82 vCPU-minutes."]}}